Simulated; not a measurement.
{"formula": "BaSb2S4", "space_group": "Cc", "property": "band gap under pressure", "method": {"name": "r²SCAN+rVV10, from cells of slightly less and more volume with the shape and atoms relaxed, at 0 K", "program": "dft", "known_error": "In our tests of r²SCAN on nine mostly stiff crystals without moments, the gap's dE/d ln V was on average 1.0 eV from the measured one and its dE/dP 7 meV per GPa, though a soft crystal's error per GPa can be many times that."}, "notes": ["The slopes leave out spin–orbit coupling, which can change them.", "The remaining notes are on the crystal's structure and ground state.", "The gap in r²SCAN+rVV10 is typically 20 to 30% too narrow, by our tests."], "caution": "Some of these results are doubtful; see the notes after them.", "values": {"gap_slope_with_pressure_meV_per_GPa": null, "gap_slope_with_log_volume_eV": null, "least_direct_gap_slope_with_log_volume_eV": null, "hydrostatic_bulk_modulus_GPa": 20.1}, "structure": {"cell": {"a": 9.007, "b": 12.47, "c": 8.153, "beta": 122.48}, "sites": [["Ba", "4a", 0, 0.1253, 0], ["Sb", "4a", 0.0204, 0.4934, 0.2437], ["Sb", "4a", 0.3391, 0.2467, 0.8575], ["S", "4a", 0.1185, 0.2621, 0.3787], ["S", "4a", 0.2601, 0.0521, 0.7806], ["S", "4a", 0.2643, 0.4701, 0.0748], ["S", "4a", 0.4181, 0.1923, 0.1965]], "relaxed_in": "r²SCAN+rVV10", "starting_structure": "a calculated one from the Alexandria database"}, "ground_state": {"method": "r²SCAN+rVV10", "program": "dft", "energy_above_hull_meV_per_atom": 88, "band_gap_eV": 1.99, "band_gap_with_spin_orbit_eV": 1.92, "magnetic_order": "none"}, "notes_on_the_results": {"notes": ["With 2% less and more volume (steps of 0.02 in ln V), and the shape and atoms relaxed, the pressure changes by +0.41 and −0.40 GPa, which is a bulk modulus of 20.1 GPa. Each 1% of volume changes a by 0.39%, b by 0.22% and c by 0.62%, and the angles too.", "The r²SCAN+rVV10 gap changes by −22 meV when squeezed and by +39 meV when stretched. Those make no single slope. The squeezed side alone gives a dE/d ln V of 1.11 eV and the stretched side 1.96, and neither counts as a result.", "The least direct gap changes by −18 meV when squeezed and by +33 meV when stretched. Those make no single slope. The squeezed side alone gives a dE/d ln V of 0.90 eV and the stretched side 1.64, and neither counts as a result.", "Its elastic constants didn't settle whether the structure is mechanically stable, and these results are for it with its symmetry kept.", "The remaining notes are on the crystal's structure and ground state.", "The crystal lies 88 meV per atom above another structure of this formula, a measured one (COD 1536099) in space group P2_1/c."]}, "run_times": {"this_property": ["r²SCAN+rVV10 relaxation in a fixed cell, 9 runs (14 atoms, 96 k-points): from 17 s (5 steps) to 92 s (6 steps) on 16 vCPUs, summing to 5.6 min.", "r²SCAN+rVV10 single point with band energies, 3 runs (14 atoms, 3×3×3 k-mesh): from 9 s (bands at 51 k-points) to 32 s (bands at 53 k-points) on 16 vCPUs, summing to 51 s.", "Together these used 1.7 vCPU-hours."]}}